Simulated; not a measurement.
{"formula": "Mg3CdTe4", "space_group": "P-43m", "property": "a dopant's or impurity's charge states, levels and formation energy", "of": {"defect": "interstitial Al"}, "series": ["Guests between the atoms in Mg3CdTe4 (P-43m)", "Al between the atoms in different crystals"], "results": {"r²SCAN+rVV10": {"method": {"name": "r²SCAN+rVV10 supercell at one k-point, searched from several starting structures in PBEsol, with more supplied afterwards, corrected for its size, and set against HSE06's band edges, with the energies of the states that are stable or nearly so from a larger supercell of 96 atoms", "program": "VASP 6.6.1 for the supercells and the alignment of the band edges, and our DFT code for the host's permittivities, gap in HSE06 and competing phases, with our own scripts for the search, the relaxations and the size correction", "known_error": "As it's run here, against 10 measured levels of interstitials (all in Si or Ge), this method was 0.08 eV off on average, or 7% of the gap (18% at worst), where guessing mid-gap is 27% off. Any that it didn't find in the gap (2) count as at its edge. That passed our mark. The tests of the method as it's run here weren't blind: the calculation, and our rules for which values count, were refined after results on those cases had been seen, though nothing was fitted to them. Formation energies were checked only for 8 interstitial 3d metals in Si, and were 0.43 eV (16%) from measured ones on average, and mostly too low.", "formation_energies": "They are VASP's, all lowered by 0.03 eV, which is our DFT code's difference from it on single points at a charge of +1, each with its own elements. That is because VASP's PAW files here are lighter."}, "values": {"host_band_gap_in_HSE06_eV": 2.75, "stable_charges": [3, 1, 0, -1], "transition_levels": [{"charges": "+3/+1", "above_valence_band_eV": 1.31, "below_conduction_band_eV": 1.45}, {"charges": "+1/0", "above_valence_band_eV": 2.43, "below_conduction_band_eV": 0.32}, {"charges": "0/-1", "above_valence_band_eV": 2.5, "below_conduction_band_eV": 0.25}], "formation_energy_with_fermi_level_at_valence_band_top_eV": {"+3": -1.97, "+2": -0.38, "+1": 0.65, "0": 3.08, "-1": 5.58, "-2": 8.69}, "formation_energy_with_fermi_level_in_mid_gap_eV": 2.02, "growth_for_these_energies": {"favours_the_defect": "most", "chemical_potentials_from_elements_at_0_K_eV": {"Al": 0.0}, "in_equilibrium_with": ["elemental Al"]}, "unpaired_electrons": {"+3": 0, "+1": 0, "0": 1, "-1": 0}, "capture_of_a_carrier": {"charge_before": 2, "captures": "hole", "zero_phonon_line_eV": 1.59, "relaxation_energy_eV": 0.85, "mean_phonon_energy_meV": null, "huang_rhys_factor": null, "classical_barrier_to_nonradiative_capture_eV": null, "emission_peak_if_radiative_eV": 0.74, "emission_width_at_300_K_eV": null}}, "bader_charges": {"method": "Bader's partition of r²SCAN+rVV10's density in our DFT code, on VASP's structures and spins, in units of e. They are usually much smaller than formal charges.", "by_the_cell's_charge": {"+3": {"guest": 2.03, "nearest_neighbours": [{"element": "Te", "count": 4, "mean_charge": -1.37, "in_the_perfect_crystal": -1.36}]}, "+1": {"guest": 0.42, "nearest_neighbours": [{"element": "Mg", "count": 3, "mean_charge": 1.6, "in_the_perfect_crystal": 1.6}, {"element": "Cd", "count": 1, "mean_charge": 0.58, "in_the_perfect_crystal": 0.62}, {"element": "Te", "count": 6, "mean_charge": -1.31, "in_the_perfect_crystal": -1.36}]}, "0": {"guest": 0.43, "nearest_neighbours": [{"element": "Mg", "count": 3, "mean_charge": 1.61, "in_the_perfect_crystal": 1.6}, {"element": "Cd", "count": 1, "mean_charge": 0.19, "in_the_perfect_crystal": 0.62}, {"element": "Te", "count": 3, "mean_charge": -1.4, "in_the_perfect_crystal": -1.36}]}, "−1": {"guest": 0.5, "nearest_neighbours": [{"element": "Cd", "count": 1, "mean_charge": -0.2, "in_the_perfect_crystal": 0.62}, {"element": "Te", "count": 1, "mean_charge": -1.52, "in_the_perfect_crystal": -1.36}]}}}, "second_code": {"method": "Our DFT code repeated the stable states in r²SCAN+rVV10 as single points on VASP's structures and spins, with its own PAW files and its own energies of the elements. It then searched each for a lower electronic state, with the spin free and the atoms held. The structures, the band edges, any change in a larger supercell and any hydrogen-like estimate are taken from the first calculation, so those aren't checked.", "levels_above_valence_band": {"(+3/+1)": {"VASP_eV": 1.31, "dft_eV": 1.33, "difference_as_percent_of_the_gap": 0.7}, "(+1/0)": {"VASP_eV": 2.43, "dft_eV": 2.44, "difference_as_percent_of_the_gap": 0.3}, "(0/−1)": {"VASP_eV": 2.5, "dft_eV": 2.5, "difference_as_percent_of_the_gap": 0.2}}, "formation_energy_from_the_elements_in_mid_gap": {"VASP_eV": 2.05, "dft_eV": 2.02, "difference_as_percent": -1.3}, "search_by_charge": {"+3": "It found no state more than 0.05 eV lower.", "+1": "It found no state more than 0.05 eV lower.", "0": "It found no state more than 0.05 eV lower.", "−1": "It found no state more than 0.05 eV lower."}}, "g0w0": {"method": "Our DFT code ran G₀W₀ from r²SCAN, without spin–orbit coupling, on the host's own cell, with a k-mesh of 3×3×3, and on the defect's closed shells, with the supercell's 48 sites and one k-point. A closed shell's quasiparticle gives the level with the atoms held, and our own code corrects that for the cell's size, taking its charge as a point. VASP's energy of the relaxation that follows is added where an electron leaves, and subtracted where one arrives. A level that takes several electrons at once is the mean of its steps. These levels weren't converged in the cell's size or checked against measurements, and a d or f level can depend strongly on the functional from which G₀W₀ starts.", "host's_gap_eV": 3.29, "levels": {"(+3/+1)": {"r²SCAN+rVV10's_level_as_percent_of_HSE06's_gap": 48, "G₀W₀'s_level_above_its_valence_band_eV": 1.52, "as_percent_of_its_gap": 46, "steps": [{"from_charge": 3, "to_charge": 2, "G₀W₀'s_level_with_the_atoms_held_eV": 2.48, "r²SCAN+rVV10's_relaxation_energy_eV": 0.56, "change_in_a_larger_supercell_eV": -0.02, "doubt": "The guest has a host atom's site at a charge of +3 but not at +2, so this relaxation energy includes that rearrangement."}, {"from_charge": 1, "to_charge": 2, "G₀W₀'s_level_with_the_atoms_held_eV": 0.53, "r²SCAN+rVV10's_relaxation_energy_eV": 0.61}]}, "(+1/0)": {"r²SCAN+rVV10's_level_as_percent_of_HSE06's_gap": 88, "G₀W₀'s_level_above_its_valence_band_eV": 2.84, "as_percent_of_its_gap": 86, "steps": [{"from_charge": 1, "to_charge": 0, "G₀W₀'s_level_with_the_atoms_held_eV": 3.42, "r²SCAN+rVV10's_relaxation_energy_eV": 0.6, "change_in_a_larger_supercell_eV": 0.02}]}, "(0/−1)": {"r²SCAN+rVV10's_level_as_percent_of_HSE06's_gap": 91, "G₀W₀'s_level_above_its_valence_band_eV": 2.76, "as_percent_of_its_gap": 84, "steps": [{"from_charge": -1, "to_charge": 0, "G₀W₀'s_level_with_the_atoms_held_eV": 2.17, "r²SCAN+rVV10's_relaxation_energy_eV": 0.58, "change_in_a_larger_supercell_eV": 0.02}]}}}}, "HSE06": {"method": {"name": "HSE06 supercell at one k-point, with the atoms relaxed from where r²SCAN+rVV10 left them after a search in PBEsol, and from the structures that were supplied afterwards, and corrected for its size, with r²SCAN+rVV10's changes of energy in a larger supercell of 96 atoms", "program": "Our DFT code, after the semilocal runs in VASP 6.6.1, with our own scripts for the search, the relaxations and the size correction", "known_error": "As it's run here, against 9 measured levels of interstitials (all in Si or Ge), this method was 0.13 eV off on average, or 12% of the gap (28% at worst), where guessing mid-gap is 26% off. Any that it didn't find in the gap (2) count as at its edge. That missed our pass mark, since it lacked over a fifth of the levels. It gave no value for 1 more. The tests of the method as it's run here weren't blind: the calculation, and our rules for which values count, were refined after results on those cases had been seen, though nothing was fitted to them."}, "values": {"host_band_gap_eV": 2.75, "stable_charges": [3, 1, -1], "further_charges_may_be_stable": true, "transition_levels": [{"charges": "+3/+1", "above_valence_band_eV": 1.28, "below_conduction_band_eV": 1.47}, {"charges": "+1/-1", "above_valence_band_eV": 2.49, "below_conduction_band_eV": 0.26}]}}, "DD-RSH-CAM": {"method": {"name": "DD-RSH-CAM supercell at one k-point, with the atoms relaxed from where r²SCAN+rVV10 left them after a search in PBEsol, and from the structures that were supplied afterwards, and corrected for its size, with r²SCAN+rVV10's changes of energy in a larger supercell of 96 atoms", "program": "Our DFT code, after the semilocal runs in VASP 6.6.1, with our own scripts for the search, the relaxations and the size correction", "known_error": "As it's run here, against 9 measured levels of interstitials (all in Si or Ge), this method was 0.23 eV off on average, or 20% of the gap (54% at worst), and mostly too high, where guessing mid-gap is 26% off. Any that it didn't find in the gap (2) count as at its edge. That missed our pass mark, since it lacked over a fifth of the levels. It gave no value for 1 more. The tests of the method as it's run here weren't blind: the calculation, and our rules for which values count, were refined after results on those cases had been seen, though nothing was fitted to them."}, "values": {"host_band_gap_eV": 3.36, "stable_charges": [3, 1, -1], "further_charges_may_be_stable": true, "transition_levels": [{"charges": "+3/+1", "above_valence_band_eV": 1.6, "below_conduction_band_eV": 1.75}, {"charges": "+1/-1", "above_valence_band_eV": 2.87, "below_conduction_band_eV": 0.48}]}}}, "agreement": "The functionals r²SCAN+rVV10, HSE06 and DD-RSH-CAM agree that this defect can turn positive (a donor level) or negative (an acceptor level), but not on its charges: in r²SCAN+rVV10 it is stable at a charge of +3, +1, 0 and −1; in HSE06 and DD-RSH-CAM at +3, +1 and −1. A level counts here however deep it is, and needn't dope the crystal. Further charges may be stable in HSE06 and DD-RSH-CAM. Of the levels that can be compared, (+1/−1) differs most: HSE06 and DD-RSH-CAM put it 91% and 85% of the way up their gaps, and differ by 6% of the gap. These results aren't independent: they share the structures that were supplied, the hybrids otherwise start from r²SCAN+rVV10's structures and spins, or from each other's, and try no other charge, and r²SCAN+rVV10 takes HSE06's band edges.", "formation_energy_from_the_elements_in_mid_gap": {"about": "The guest comes from its element at 0 K, and any atom that it replaces returns to its own, so no compound limits their chemical potentials. The Fermi level is in the middle of HSE06's gap, and each method has its own lowest charge there. The elements have r²SCAN's structures and magnetic orders in each method, but for weak moments and moves worth under 0.05 eV, and any change that r²SCAN found in a larger supercell is added in each. Unless it's noted otherwise, the r²SCAN and rev-vdW-DF2 values are VASP's, shifted by our DFT code's difference from it on single points in r²SCAN. The HSE06 value comes from the same code and supercells as its levels, with no dispersion forces. The rev-vdW-DF2 value comes from single points in VASP on r²SCAN's structures and spins, at each charge within 0.5 eV of the lowest in r²SCAN. HSE06's and rev-vdW-DF2's formation energies haven't been checked against measurements.", "r²SCAN+rVV10": {"program": "VASP, shifted towards our DFT code", "charge": 1, "energy_eV": 2.02}, "HSE06": {"program": "our DFT code", "charge": 1, "energy_eV": 1.91, "by_charge_with_fermi_level_at_valence_band_top_eV": {"+3": -2.02, "+1": 0.54, "−1": 5.52}}, "rev-vdW-DF2": {"program": "VASP, shifted towards our DFT code", "charge": 1, "energy_eV": 1.63}, "agreement": {"on_the_sign": "they agree", "spread_eV": 0.39, "spread_as_percent_of_the_mean_size": 21}}, "explaining_quantities": {"about": "These are for the first supercell, and the charges that came out stable, except those whose energy is only an estimate. Each functional relaxes from the last one's structure, and stops once it's predicted to gain under 8 meV more (16 in r²SCAN, after its first step), so distances may be a few hundredths of an Å off its own minimum, or still the last one's. One k-point can split bonds that should be equal, by as much as 6% for a soft centre in a narrow gap, and so a splitting of that size doesn't show a real distortion. A guest's move off its site may be false too. Orbitals are Kohn–Sham ones at the supercell's one k-point, which misses the band edges, and count from that functional's own valence-band top with no correction for the cell's charge, so they aren't transition levels. The nearest atoms needn't all be bonded.", "host_band_edges_on_r²SCAN+rVV10's_structure_with_the_mean_potentials_aligned": {"r²SCAN+rVV10": {"valence_band_top_eV": 0.0, "conduction_band_bottom_eV": 2.4}, "HSE06": {"valence_band_top_eV": -0.29, "conduction_band_bottom_eV": 2.46}}, "host_static_permittivity_in_r²SCAN_principal_values": [7.9, 7.9, 7.9], "r²SCAN+rVV10": {"moments_and_shares": "within VASP's atomic spheres", "by_charge": {"+3": {"no_atom_moved_in_this_functional": true, "nearest_atoms_Å": {"Te": [2.62, 2.64, 2.7, 2.7]}, "largest_move_of_a_host_atom_Å": 3.29, "the_cell's_moment_μB": 0, "highest_filled_orbital": {"eV": -0.39, "percent_on_the_guest": 0}, "lowest_empty_orbital": {"eV": 2.5, "percent_on_the_guest": 8}}, "+1": {"nearest_atoms_Å": {"Mg": [2.98, 2.99, 2.99], "Cd": [3.01], "Te": [3.15, 3.15, 3.15, 3.29, 3.29, 3.3]}, "largest_move_of_a_host_atom_Å": 0.34, "the_cell's_moment_μB": 0, "highest_filled_orbital": {"eV": 0.76, "percent_on_the_guest": 32}, "lowest_empty_orbital": {"eV": 2.8, "percent_on_the_guest": 7}}, "0": {"nearest_atoms_Å": {"Cd": [2.63], "Te": [3.02, 3.08, 3.09], "Mg": [3.08, 3.09, 3.09]}, "largest_move_of_a_host_atom_Å": 0.52, "the_cell's_moment_μB": 1, "moment_on_the_guest_μB": 0.05, "highest_filled_orbital": {"eV": 1.86, "percent_on_the_guest": 8}, "lowest_empty_orbital": {"eV": 2.49, "percent_on_the_guest": 7}}, "-1": {"nearest_atoms_Å": {"Cd": [2.52], "Te": [3.03, 3.1, 3.14], "Mg": [3.08]}, "largest_move_of_a_host_atom_Å": 0.88, "the_cell's_moment_μB": 0, "highest_filled_orbital": {"eV": 1.66, "percent_on_the_guest": 7}, "lowest_empty_orbital": {"eV": 3.3, "percent_on_the_guest": 1}}}}, "HSE06": {"moments_and_shares": "Hirshfeld's and Voronoi's, in our DFT code", "by_charge": {"+3": {"nearest_atoms_Å": {"Te": [2.61, 2.63, 2.69, 2.7]}, "largest_move_of_a_host_atom_Å": 3.29, "the_cell's_moment_μB": 0, "highest_filled_orbital": {"eV": -0.41, "percent_on_the_guest": 0}, "lowest_empty_orbital": {"eV": 2.93, "percent_on_the_guest": 7}}, "+1": {"no_atom_moved_in_this_functional": true, "nearest_atoms_Å": {"Mg": [2.98, 2.99, 2.99], "Cd": [3.01], "Te": [3.15, 3.15, 3.15, 3.29, 3.29, 3.3]}, "largest_move_of_a_host_atom_Å": 0.34, "the_cell's_moment_μB": 0, "highest_filled_orbital": {"eV": 0.77, "percent_on_the_guest": 30}, "lowest_empty_orbital": {"eV": 3.24, "percent_on_the_guest": 11}}, "-1": {"nearest_atoms_Å": {"Cd": [2.53], "Te": [3.04, 3.11, 3.15], "Mg": [3.09]}, "largest_move_of_a_host_atom_Å": 0.87, "the_cell's_moment_μB": 0, "highest_filled_orbital": {"eV": 1.71, "percent_on_the_guest": 12}, "lowest_empty_orbital": {"eV": 3.74, "percent_on_the_guest": 3}}}}, "DD-RSH-CAM": {"moments_and_shares": "Hirshfeld's and Voronoi's, in our DFT code", "by_charge": {"+3": {"nearest_atoms_Å": {"Te": [2.6, 2.62, 2.69, 2.69]}, "largest_move_of_a_host_atom_Å": 3.29, "the_cell's_moment_μB": 0, "highest_filled_orbital": {"eV": -0.42, "percent_on_the_guest": 0}, "lowest_empty_orbital": {"eV": 3.5, "percent_on_the_guest": 9}}, "+1": {"nearest_atoms_Å": {"Mg": [2.99, 3.0, 3.0], "Cd": [3.02], "Te": [3.13, 3.13, 3.14, 3.27, 3.27, 3.28]}, "largest_move_of_a_host_atom_Å": 0.36, "the_cell's_moment_μB": 0, "highest_filled_orbital": {"eV": 0.88, "percent_on_the_guest": 31}, "lowest_empty_orbital": {"eV": 3.87, "percent_on_the_guest": 12}}, "-1": {"nearest_atoms_Å": {"Cd": [2.53], "Te": [3.04, 3.11, 3.15], "Mg": [3.09]}, "largest_move_of_a_host_atom_Å": 0.88, "the_cell's_moment_μB": 0, "highest_filled_orbital": {"eV": 1.84, "percent_on_the_guest": 14}, "lowest_empty_orbital": {"eV": 4.34, "percent_on_the_guest": 3}}}}}, "structure": {"host": {"relaxed_in": "r²SCAN+rVV10", "relaxed_by": "our DFT code", "cell": {"a": 6.458}, "sites": [["Mg", "3c", 0, 0.5, 0.5], ["Cd", "1a", 0, 0, 0], ["Te", "4e", 0.2529, 0.2529, 0.2529]], "starting_structure": "an ordered model of a disordered alloy, made by putting other elements into a structure from the Materials Project or the Crystallography Open Database and relaxing it with the learned potential PET-OMat"}, "defect_in_r²SCAN+rVV10": {"supercell_vectors_Å": [[6.458, -6.458, 6.458], [6.458, -6.458, -6.458], [6.458, 12.917, 0.0]], "the_16_nearest_atoms_from_the_guest_by_charge_Å": {"+3": [["Te", 1.47, 1.54, 1.52], ["Te", 1.52, -1.52, -1.53], ["Te", -1.6, -1.55, 1.52], ["Te", -1.61, 1.52, -1.54], ["Mg", -3.37, -0.02, -0.02], ["Cd", -0.21, -3.13, -3.12], ["Mg", 3.15, -0.02, 3.19], ["Mg", 3.18, 3.18, -0.07], ["Mg", 3.17, 0.08, -3.2], ["Mg", 3.17, -3.22, 0.04], ["Cd", -0.12, 3.25, 3.2], ["Mg", -3.26, -0.08, -3.37], ["Mg", -3.3, 0.04, 3.33], ["Mg", -3.31, 3.35, 0.03], ["Mg", -3.28, -3.39, -0.08], ["Cd", 0.08, -3.43, 3.35]], "+1": [["Mg", -1.77, 1.78, -1.61], ["Mg", -1.78, -1.62, 1.78], ["Mg", 1.61, 1.79, 1.78], ["Cd", 1.74, -1.73, -1.74], ["Te", 3.15, 0.08, 0.06], ["Te", -0.07, -3.15, 0.06], ["Te", -0.07, 0.07, -3.15], ["Te", -0.07, 0.07, 3.29], ["Te", -3.29, 0.06, 0.05], ["Te", -0.05, 3.3, 0.05], ["Mg", 1.54, -4.78, 1.68], ["Mg", 1.56, 1.7, -4.76], ["Mg", 4.78, -1.52, 1.68], ["Mg", -1.7, -1.56, -4.77], ["Mg", -1.71, -4.77, -1.56], ["Mg", 4.78, 1.7, -1.56]], "0": [["Cd", 1.47, -1.57, -1.52], ["Te", 2.95, 0.47, 0.48], ["Te", -0.49, 0.47, -3.0], ["Mg", -2.03, 1.98, -1.19], ["Mg", -2.01, -1.22, 2.0], ["Mg", 1.18, 2.01, 2.03], ["Te", -0.47, -3.02, 0.48], ["Te", -0.4, 3.64, 0.37], ["Te", -0.38, 0.35, 3.67], ["Te", -3.69, 0.32, 0.37], ["Mg", 4.45, -1.24, 2.06], ["Mg", 4.46, 2.05, -1.22], ["Mg", 1.21, 2.05, -4.5], ["Mg", -2.07, -1.24, -4.49], ["Mg", -2.06, -4.5, -1.21], ["Mg", 1.22, -4.52, 2.08]], "-1": [["Cd", 1.51, -1.38, -1.47], ["Te", -0.88, -2.79, 0.77], ["Mg", 0.65, 2.13, 2.14], ["Te", 2.8, 0.9, 0.98], ["Te", -0.93, 0.72, -2.91], ["Mg", -2.25, 2.09, -0.91], ["Mg", -2.3, -0.91, 2.17], ["Te", -0.71, 3.93, 0.5], ["Te", -0.71, 0.51, 3.96], ["Te", -4.05, 0.51, 0.54], ["Mg", 4.11, 2.28, -0.97], ["Mg", 4.11, -1.05, 2.36], ["Mg", 0.84, -4.26, 2.32], ["Mg", 0.81, 2.28, -4.31], ["Mg", -2.41, -4.22, -0.99], ["Mg", -2.48, -0.99, -4.34]]}}}, "notes": {"on all the methods": ["Charges from +3 to −3 were calculated, in a supercell of 48 atoms whose images lie 11.2 Å apart. There, at one mean-value k-point, away from Γ, VASP relaxed 200 defect structures with PBEsol, and then, with r²SCAN+rVV10, the best at each charge that the defect held. A relaxation stops, often at its first step in the second functional, once it is predicted to gain under 4 meV more in the first or 8 meV in the second (16 after its first step), and that gain is counted. One that runs out of steps may have up to 50 meV left. The size correction (after Kumagai and Oba) uses a static permittivity of 7.9. Of the structures in PBEsol, 144 began from random places, at charges of +3, +2, +1, 0, −1 and −2, and one of these came to no usable end. An earlier best structure at each such charge was also relaxed further in PBEsol, towards a tolerance of 0.2 meV. Where PBEsol left other forms near the best there, the lowest few were relaxed in r²SCAN+rVV10 too. Last, 15 in PBEsol began from the best structure of a nearby charge. That stage found no clearly lower state that is counted. Since the first supercell's size can decide between close structures, three more of them, at charges of 0 and −1, were relaxed in r²SCAN+rVV10 in a larger one too. No clearly lower state came of that. After all that, one more structure was supplied, since other runs of ours suggested a lower state or a further stable charge. At +3 there was one that we had reached by relaxations, at this charge or others, from a structure that our searches by DFT had found for another guest in this crystal. That one was relaxed in r²SCAN+rVV10 in the first supercell and, if it was sound there, in the larger one, which decides. That lowered r²SCAN+rVV10's own state by 0.33 eV at +3. Each form that we had reached so was also tried in PBEsol at any nearby charge where it seemed promising, and only the best were supplied.", "But for what was supplied, only its likeliest places and some random ones were calculated, so a lower one may have been missed.", "A guest that takes a host atom's site, and leaves that atom between the others, can count as this defect too, but the search often misses such forms. The values aren't compared with those of the two as separate defects, which may cost less.", "At a charge of +3 it has in effect taken one Mg's site in the first supercell, so the atom without a site is the host's.", "Only the nearest neighbours are listed, so longer bonds may be left out.", "Every value leaves out spin–orbit coupling, which in r²SCAN+rVV10 narrows the host's gap by 0.26 eV (11%).", "The host was relaxed with its symmetry kept. On a coarser k-mesh that both codes took, VASP's gap with the supercell's PAW files differs from our DFT code's in HSE06 by −0.081 eV (−3.0%), and in DD-RSH-CAM by −0.085 eV (−2.5%). The conduction-band bottom is set by our DFT code's gap, so depths below it from VASP's cells would change by as much against VASP's own.", "DD-RSH-CAM's share of exact exchange comes from the electronic permittivity in r²SCAN, and wasn't made self-consistent. Fitted to the screening in the random-phase approximation on r²SCAN's bands, its inverse range is 1.11 Å⁻¹.", "The search can still miss a lower structure. In 91 settled defects of a random sample, twelve further random starting structures at each charge that they held lowered the least energy at some Fermi level by over 0.1 eV in 11, in r²SCAN's first supercell. The median of those falls was 0.4 eV (17% of the gap), and the largest 1.9 eV. Counting unstable charges too, 27 of 424 states fell by over 0.1 eV. This record's search had one more round than was tested there, and how often that still misses a structure wasn't measured.", "To scale any error here, 0.1 eV is 3.6% of this crystal's gap in HSE06. The tests and other runs of ours that the methods' notes cite mostly used earlier builds of the programs."], "on r²SCAN+rVV10": ["Aligned by the mean electrostatic potential, HSE06's valence-band top lies 0.29 eV below r²SCAN+rVV10's, and its conduction-band bottom 0.06 eV above r²SCAN+rVV10's, whose gap is 2.40 eV with the supercell's settings. Unless it is said below, a deep level stays put while those edges move, so its depth changes by that edge's shift.", "With r²SCAN+rVV10, VASP also relaxed the states that are stable or nearly so in a larger supercell, of 96 atoms whose images lie 15.8 Å apart, and corrected them likewise. That changed their energies by −0.04 eV at +3, −0.06 eV at +2, −0.06 eV at +1, −0.04 eV at 0 and −0.02 eV at −1. The results include those changes, while the structures and the relaxation that follows a capture are the first cell's. Any other charge takes the change of the nearest one that was repeated. Counting from the valence-band top, the first cell alone gave (+3/+1) at 1.32 eV; (+1/0) at 2.41 eV; (0/−1) at 2.48 eV.", "The level (+3/+1) takes more than one electron at once (negative U), and there the charge +2 lies 0.28 eV higher.", "At a charge of +3, it has 4 Te at 2.62 to 2.70 Å, and one Mg atom has moved 3.3 Å away from it. At a charge of +1, it has 3 Mg at 2.99 Å, 1 Cd at 3.01 Å and 6 Te at 3.15 to 3.30 Å. At a charge of 0, with one unpaired electron and 76% of the atoms' spin on one Cd and three Te, it has 1 Cd at 2.63 Å, 3 Te at 3.02 to 3.09 Å and 3 Mg at 3.09 Å. At a charge of −1, it has 1 Cd at 2.52 Å and 1 Te at 3.03 Å, and one Cd atom has moved 0.9 Å away from it.", "At a charge of +2 the defect can capture a hole from the valence-band top, which frees 1.59 eV. The atoms then rearrange, by 24.1 amu^½ Å in mass-weighted distance, and give 0.85 eV to phonons, so the emission peaks at 0.74 eV. Of that relaxation, 0.21 eV is the correction for the cell's size, mostly for the ions' polarisation beyond it. The motion and its forces are only those within the cell. An atom moves by 1.5 Å or more, even to the nearest copy of the final structure. Any error in HSE06's gap passes into these energies. So this capture's relaxation may include a step from one well to another, which one pair of parabolas doesn't describe, and no phonon energy, Huang–Rhys factor, barrier or width is given. This capture is at the level (+3/+2), 1.59 eV above the valence-band top and 1.16 eV below the conduction-band bottom. That isn't among the levels above, since the state at a charge of +2 misses being stable by 0.28 eV where it comes nearest. In that state, with one unpaired electron and 35% of the atoms' spin on one Al, it has 4 Te at 2.76 Å and 1 Mg at 3.36 Å. In our tests of an earlier version of this method in GaN, emission peaks were 0.15 to 0.9 eV too low, or 4 to 26% of its gap. The guest has a host atom's site at a charge of +3 but not at +2, so the zero-phonon line and any relaxation energy include that rearrangement, which a capture may not bring about.", "With the Fermi level at the valence-band top, the formation energy is 12.26 eV at a charge of −3. By these runs that charge is never stable, and in a larger cell the defect may not keep it.", "With the Fermi level less than 0.66 eV above the valence-band top its energy is below zero, so it would form until it had pushed the Fermi level back.", "The size correction reaches 2.0 eV in the first supercell, so the energy at a charge of +3 is less sure. The charge 0 is stable by only 0.03 eV, which is within this method's error, so it may not be stable at all. HSE06 often makes so wide a gap too narrow, by a few tenths of an eV or, in the widest, by over 2 eV, so levels may lie further from one edge or both than is given, and one just inside the true gap may be missed. The edges' error also passes into the formation energies of charged states, and of those with a shallow or localised carrier.", "The chemical potentials rest on energies at 0 K in r²SCAN+rVV10, by our DFT code, of the elements, the host and any competing phases, each relaxed within its symmetry and searched for lower magnetic states in small cells. Those phases were picked from lists of known and predicted crystals by earlier calculations and learned potentials' estimates, so one may have been missed. Unmeasured cells that seem to be only the host with a little of the guest weren't counted."], "on HSE06": ["Our DFT code then relaxed the perfect cell and eight of the defect's structures in HSE06, on the same lattice but without dispersion forces. The perfect cell's atoms hardly moved. The valence-band top and the gap of 2.75 eV are HSE06's by our DFT code for the crystal's own cell, whose atoms were relaxed likewise, but on a k-mesh and with its symmetry kept. That hardly changed the gap.", "At each structure's end our DFT code searched for a lower electronic state, with the net spin free. The atoms were held in that search, so it can miss a state that is lower only once they have moved. For the states that count it found none more than 0.03 eV lower.", "Last, this hybrid relaxed the defect straight from each supplied structure. At +3 that gave the state that counts, whose gain on relaxing is from there.", "With r²SCAN+rVV10, VASP also relaxed the states that are stable or nearly so in a larger supercell, of 96 atoms whose images lie 15.8 Å apart, and corrected them likewise. That changed their energies by −0.04 eV at +3, −0.06 eV at +2, −0.06 eV at +1, −0.04 eV at 0 and −0.02 eV at −1. HSE06 wasn't run in that cell, and its energies at those charges are given the same changes. Any other charge takes the change of the nearest one that was repeated.", "As the Fermi level rises through the gap, the defect's charge goes from +3 to +1, then −1. (+3/+1) lies 1.28 eV above the valence-band top and 1.47 eV below the conduction-band bottom. It takes more than one electron at once (negative U), and there the charge +2 lies 0.35 eV higher. (+1/−1) lies 2.49 eV above the valence-band top and 0.26 eV below the conduction-band bottom. It takes more than one electron at once, but there the charge 0 lies 0.03 eV higher, so near that a negative U isn't shown.", "Counting from the valence-band top, the study from r²SCAN+rVV10's energies, in the same gap, has (+3/+1) at 1.31 eV; (+1/0) at 2.43 eV; (0/−1) at 2.50 eV.", "At a charge of +3, it has 4 Te at 2.61 to 2.70 Å, and one Mg atom has moved 3.3 Å away from it. At a charge of +1, it has 3 Mg at 2.99 Å, 1 Cd at 3.01 Å and 6 Te at 3.15 to 3.30 Å. At a charge of −1, it has 1 Cd at 2.53 Å and 1 Te at 3.04 Å, and one Cd atom has moved 0.9 Å away from it.", "The defect's own relaxation in HSE06 gained 0.01 eV at +3, 0.00 eV at +2, 0.00 eV at +1, 0.00 eV at 0, 0.01 eV at −1, 0.01 eV at −2 and 0.01 eV at −3.", "The following capture's numbers are only for information, and aren't settled, since one of its two states isn't counted as stable. At a charge of +2 the defect can capture a hole from the valence-band top, which frees 1.63 eV. The atoms then rearrange, by 24.1 amu^½ Å in mass-weighted distance, and give 0.89 eV to phonons, so the emission peaks at 0.74 eV. Of that relaxation, 0.21 eV is the correction for the cell's size, mostly for the ions' polarisation beyond it. The motion and its forces are only those within the cell. An atom moves by 1.5 Å or more, even to the nearest copy of the final structure. Any error in HSE06's gap passes into these energies. So this capture's relaxation may include a step from one well to another, which one pair of parabolas doesn't describe, and no phonon energy, Huang–Rhys factor, barrier or width is given. This capture is at the level (+3/+2), 1.63 eV above the valence-band top and 1.13 eV below the conduction-band bottom. That isn't among the levels above, since the state at a charge of +2 misses being stable by 0.35 eV where it comes nearest. In that state, with one unpaired electron, it has 4 Te at 2.75 Å. The guest has a host atom's site at a charge of +3 but not at +2, so the zero-phonon line and any relaxation energy include that rearrangement, which a capture may not bring about.", "HSE06 often makes so wide a gap too narrow, by a few tenths of an eV or, in the widest, by over 2 eV, so levels may lie further from one edge or both than is given, and one just inside the true gap may be missed."], "on DD-RSH-CAM": ["Our DFT code then relaxed the perfect cell and eight of the defect's structures in DD-RSH-CAM, on the same lattice but without dispersion forces. The perfect cell's atoms moved by up to 0.01 Å, which gained 0.00 eV, and the defect's structures were given the same moves beforehand. The valence-band top and the gap of 3.36 eV are DD-RSH-CAM's by our DFT code for the crystal's own cell, whose atoms were relaxed likewise, but on a k-mesh and with its symmetry kept. That narrowed the gap by 0.01 eV. DD-RSH-CAM's share of exact exchange falls from 100% at short range to 18% at long range, which is the inverse of the crystal's electronic permittivity, and is half way between at 0.4 Å.", "At each structure's end our DFT code searched for a lower electronic state, with the net spin free. The atoms were held in that search, so it can miss a state that is lower only once they have moved. For the states that count it found none more than 0.03 eV lower.", "Last, this hybrid relaxed the defect straight from each supplied structure. At +3 that gave the state that counts, whose gain on relaxing is from there.", "With r²SCAN+rVV10, VASP also relaxed the states that are stable or nearly so in a larger supercell, of 96 atoms whose images lie 15.8 Å apart, and corrected them likewise. That changed their energies by −0.04 eV at +3, −0.06 eV at +2, −0.06 eV at +1, −0.04 eV at 0 and −0.02 eV at −1. DD-RSH-CAM wasn't run in that cell, and its energies at those charges are given the same changes. Any other charge takes the change of the nearest one that was repeated.", "As the Fermi level rises through the gap, the defect's charge goes from +3 to +1, then −1. (+3/+1) lies 1.60 eV above the valence-band top and 1.75 eV below the conduction-band bottom. It takes more than one electron at once (negative U), and there the charge +2 lies 0.37 eV higher. (+1/−1) lies 2.87 eV above the valence-band top and 0.48 eV below the conduction-band bottom. It takes more than one electron at once, but there the charge 0 lies 0.03 eV higher, so near that a negative U isn't shown.", "Counting from the valence-band top, the study from r²SCAN+rVV10's energies, in HSE06's gap of 2.8 eV, has (+3/+1) at 1.31 eV; (+1/0) at 2.43 eV; (0/−1) at 2.50 eV. That puts (+3/+1) 1.44 eV, (+1/0) 0.32 eV and (0/−1) 0.25 eV below HSE06's conduction-band bottom.", "At a charge of +3, it has 4 Te at 2.60 to 2.69 Å, and one Mg atom has moved 3.3 Å away from it. At a charge of +1, it has 3 Mg at 3.00 Å, 1 Cd at 3.02 Å and 6 Te at 3.13 to 3.28 Å. At a charge of −1, it has 1 Cd at 2.53 Å, 1 Te at 3.04 Å and 1 Mg at 3.09 Å, and one Cd atom has moved 0.9 Å away from it.", "At a charge of −3 it can rearrange, but the best such structure that was found misses being stable by 0.78 eV where it comes nearest: it has 1 Cd at 2.58 Å, 2 Te at 2.80 to 2.87 Å and 2 Mg at 2.92 to 3.14 Å, and one Cd atom has moved 1.5 Å away from it.", "The defect's own relaxation in DD-RSH-CAM gained 0.01 eV at +3, 0.00 eV at +2, 0.01 eV at +1, 0.00 eV at 0, 0.01 eV at −1, 0.01 eV at −2 and 0.02 eV at −3.", "The following capture's numbers are only for information, and aren't settled, since one of its two states isn't counted as stable. At a charge of +2 the defect can capture a hole from the valence-band top, which frees 1.97 eV. The atoms then rearrange, by 24.0 amu^½ Å in mass-weighted distance, and give 0.92 eV to phonons, so the emission peaks at 1.05 eV. Of that relaxation, 0.22 eV is the correction for the cell's size, mostly for the ions' polarisation beyond it. The motion and its forces are only those within the cell. An atom moves by 1.5 Å or more, even to the nearest copy of the final structure. Any error in DD-RSH-CAM's gap passes into these energies. So this capture's relaxation may include a step from one well to another, which one pair of parabolas doesn't describe, and no phonon energy, Huang–Rhys factor, barrier or width is given. This capture is at the level (+3/+2), 1.97 eV above the valence-band top and 1.39 eV below the conduction-band bottom. That isn't among the levels above, since the state at a charge of +2 misses being stable by 0.37 eV where it comes nearest. In that state, with one unpaired electron, it has 4 Te at 2.74 Å. The guest has a host atom's site at a charge of +3 but not at +2, so the zero-phonon line and any relaxation energy include that rearrangement, which a capture may not bring about."]}, "run_times": ["HSE06 single point, with a search for lower states, in our DFT code (48 atoms): 160 s on 8 vCPUs (AMD EPYC).", "HSE06 relaxation, with a search for lower states, in our DFT code, 8 runs (48 to 49 atoms): 78 to 637 s each on 8 vCPUs (AMD EPYC, Intel Xeon).", "HSE06 band edges of the host in our DFT code (8 atoms): 6 s on 16 vCPUs (AMD EPYC).", "HSE06 relaxation of the host's own cell in our DFT code (8 atoms): 12 s on 8 vCPUs (Intel Xeon).", "HSE06 band edges of the host in our DFT code (8 atoms): 13 s on 8 vCPUs (Intel Xeon).", "DD-RSH-CAM single point, with a search for lower states, in our DFT code (48 atoms): 216 s on 8 vCPUs (AMD EPYC).", "DD-RSH-CAM relaxation, with a search for lower states, in our DFT code, 8 runs (48 to 49 atoms): 153 to 1,328 s each on 8 vCPUs (AMD EPYC, Intel Xeon).", "DD-RSH-CAM band edges of the host in our DFT code (8 atoms): 9 s on 16 vCPUs (AMD EPYC).", "DD-RSH-CAM relaxation of the host's own cell in our DFT code (8 atoms): 51 s on 8 vCPUs (Intel Xeon).", "DD-RSH-CAM band edges of the host in our DFT code (8 atoms): 52 s on 8 vCPUs (Intel Xeon).", "HSE06 relaxation, with a search for lower states, in our DFT code, 2 runs (49 atoms): 14 to 16 s each on one H100.", "HSE06 single point, with a search for lower states, in our DFT code (49 atoms): 15 s on one H100.", "DD-RSH-CAM relaxation, with a search for lower states, in our DFT code, 2 runs (49 atoms): 23 to 29 s each on one H100.", "DD-RSH-CAM single point, with a search for lower states, in our DFT code (49 atoms): 11 s on one H100.", "HSE06 single point of a reference in our DFT code (1 atoms): 11 s on 8 vCPUs (AMD EPYC).", "r²SCAN+rVV10 single point, with a search for lower states, in our DFT code, 5 runs (48 to 49 atoms): 73 to 205 s each on 8 vCPUs (AMD EPYC, AMD EPYC 9755, Intel Xeon).", "r²SCAN+rVV10 single point of a reference in our DFT code (1 atoms): 4 s on 8 vCPUs (AMD EPYC).", "G₀W₀ of the host in our DFT code (8 atoms): 9 s on 16 vCPUs (AMD EPYC).", "G₀W₀ of a doped supercell in our DFT code, 3 runs (49 atoms): 299 to 557 s each on 16 vCPUs (AMD EPYC, AMD EPYC 9755, Intel Xeon)."]}